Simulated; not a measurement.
{"title": "ZnBr₂ leaving (*Br)(*SH)₂ZnBr, on bare zinc-blende ZnS(110) (after 2 HBr)", "sort": "desorption of a product", "process": "chemical etching, by neutral molecules or atoms in a vacuum, with no ions, light or solvent", "equation": "(*Br)(*SH)₂ZnBr → the surface without it + ZnBr₂(g)", "notation": "A star marks an atom that is bound to the rest of the solid, a dot a dangling bond, and (g) one molecule or atom in the gas.", "surface": "bare zinc-blende ZnS(110). The surface had already been through *Zn + *S + HBr(g) → *Zn–Br + *S–H. Then came *ZnBr + *S + HBr(g) → *ZnBr–Br + *S–H. Each earlier step gave the lowest such product that a search found, whatever its barrier.", "series": [{"series": "A surface atom desorbs with its end groups (the earlier steps: 2 × HBr on one cation; what leaves with it: Br₂)", "what_changes": "the surface and its site", "here": "bare zinc-blende ZnS(110); Zn"}, {"series": "A surface atom desorbs with its end groups (the surface: bare zinc-blende ZnS(110); the earlier steps: 2 × HX on one Zn; what leaves with it: X₂; the atom: Zn)", "what_changes": "the halogen X", "here": "Br"}], "method": {"slab": "The slab was cut from the bulk crystal, with 5 atomic layers and a bare, relaxed back. The lowest 2 are held. For this record DFT relaxed all but the 24 held atoms of the slab's 64 (Zn₃₀H₂S₃₀Br₂), in a periodic cell of 11.39 by 10.74 Å at 90° (1.22 nm²) that is 25 Å high.", "dft": "Plane-wave PAW DFT, with a cutoff of 510 eV (around which the plane waves fade out), a 2×2 mesh of k-points shifted from Γ by 0.5 and 0.5 of a step, Gaussian smearing of 0.01 eV and a dipole correction. Each gas is one molecule in a box, at the same cutoff. Structures were converged on r²SCAN+rVV10's own forces, to 0.03 eV/Å unless a doubt says otherwise, by our optimiser, in which a learned potential only chooses the next point. Each energy is then a single point with a search for lower electronic states, magnetic ones included. The values in HSE06-D3(BJ), rev-vdW-DF2, RPBE and ωB97M-V are such single points on r²SCAN+rVV10's structures, and not those methods' own minima or saddles. RPBE has no dispersion term, so can put a state that dispersion binds, as it does a large adsorbed molecule, far too high.", "search": "Paths were searched with the potential PET-MAD (PET-MAD-S 1.6, learned from r²SCAN without spin), with D3(BJ) added. From 1 choice of reacting atoms it relaxed 80 poses with the bonds half made, tried to climb from 1 of them to saddles, and drove the bonds from 10 other starts, and found 10 paths, repeats included. One of the lowest paths was then tried in DFT. A lower path, or another reaction altogether, may exist. Beside those counts, a second search from 21 new starts, with another learned potential, offered DFT no further path. The lowest product was also sought by a second search, from new starts.", "zero_point_terms": "They are harmonic, from the vibrations of 15 atoms at and around the reacting bonds, with all the others held.", "warnings": "The optimiser's points go through the program's interface for dynamics, which can warn of a trajectory's energy whenever the search jumps to an unrelated structure. A real change of electronic state at a given structure shows against its single point, and is then listed as a doubt."}, "known_errors": ["This sort of step hasn't been checked against measurements. Where 17 saddles from the same search were set against experiments, mostly for small molecules on silicon and metals, r²SCAN+rVV10's energy from the gas was off by 0.38 eV on average (70% of their mean size), and too low in 16.", "In a random 44 steps with a whole barrier, a harder search from another seed moved that by a mean 0.04 eV (3%), and lowered no highest saddle by over 0.05 eV, but in two it found only a barrier 0.3 or 0.5 eV (5 or 48%) higher. Of eight with a partial or stray path, it lowered one by 1.05 eV (75% of those barriers' mean). Of 11 with no barrier, it gave a saddle in one. ", "Energies are electronic ones, extrapolated to no smearing, with no zero-point, thermal or entropy terms and no spin–orbit coupling. They hold for this slab and coverage, and the slab's size wasn't varied for this case.", "A surface that earlier steps prepared may not be in its lowest form. "], "reacting_bonds": {"mechanism_searched": "The reacting Zn atom and its Br₂ are drawn away from every atom that holds them. They may rest on others before they desorb.", "site_and_mechanism": "directly", "bonds_to_break": ["Zn49–S56", "Zn49–S60", "Br63–Zn50"]}, "outcome": "No saddle was found. The atoms were dragged into the product's bonding, and fell out of it when they were let go. So as far as it was followed, the step needs only the rise to the products apart. The rest of the way to the gas wasn't calculated.", "values": [{"quantity": "rise with no saddle", "definition": "The energy of the products apart less that of the surface before the step. r²SCAN+rVV10 found no saddle on the way. The other methods didn't test for one.", "eV": {"r²SCAN+rVV10": 1.26, "HSE06-D3(BJ)": 1.41, "rev-vdW-DF2": 0.98, "RPBE": 0.15, "ωB97M-V": 1.16}, "agreement": "The slab's 4 methods with dispersion span 0.43 eV, or 34% of r²SCAN+rVV10's value.", "zero_point_term_to_add_eV": {"r²SCAN+rVV10": -0.03}}, {"quantity": "reaction energy", "definition": "The energy of the products apart less that of the surface before the step. It's negative where the step releases energy. The surface after is the lowest of 2 relaxed forms.", "eV": {"r²SCAN+rVV10": 1.26, "HSE06-D3(BJ)": 1.41, "rev-vdW-DF2": 0.98, "RPBE": 0.15, "ωB97M-V": 1.16}, "agreement": "The slab's 4 methods with dispersion agree on the sign, and span 0.43 eV, or 34% of r²SCAN+rVV10's value. RPBE, without dispersion, has the same sign as r²SCAN+rVV10.", "zero_point_term_to_add_eV": {"r²SCAN+rVV10": -0.03}}], "notes": ["A separate search over sites and conformers found no product of this equation alone that lies more than 0.05 eV below this path's."], "states": {"about": "All of these are r²SCAN+rVV10's, unless a key names another method. An atom's number is its place in the cell, and a bonded neighbour is any atom within about 1.3 times the sum of the covalent radii, which at a saddle can be a mere contact. Energies count from the surface before the step, with any arriving gas far away. Stiff vibrations are the harmonic ones above 1300 cm⁻¹, of the atoms around the reacting bonds alone. A slab's gap and edges are those of the whole thin slab at its k-points, surface states and underside included, so they aren't the material's own. Those points omit Γ, so they can overstate even the slab's gap, and serve only to compare states. Where a molecule has no bound empty level, its LUMO is a state of its box. The dipole is the whole cell's, and is positive where its positive end is on top.", "in_order": [{"state": "the surface before the step", "is": "a minimum", "energy_eV": 0.0, "lengths_Å": {"Zn49–S56": 2.45, "Zn49–S60": 2.45, "Br63–Zn50": 2.55}, "stiff_vibrations_per_cm": [2647, 2650], "bonded_neighbours_Å": {"Zn49": "Br61 2.26, Br63 2.42, S60 2.45, S56 2.45", "Zn50": "S55 2.29, S59 2.29, S44 2.35, Br63 2.55", "S56": "H64 1.35, Zn51 2.33, Zn39 2.41, Zn49 2.45", "S60": "H62 1.35, Zn53 2.33, Zn37 2.41, Zn49 2.45", "Br63": "Zn49 2.42, Zn50 2.55"}, "bader_charges_e": {"Zn49": 1.0, "Zn50": 0.97, "S56": -0.46, "S60": -0.46, "Br63": -0.56}, "gap_eV": {"r²SCAN+rVV10": 3.51, "HSE06-D3(BJ)": 4.21}, "band_edges_from_the_vacuum_eV": {"r²SCAN+rVV10": {"highest_filled": -6.96, "lowest_empty": -3.46}, "HSE06-D3(BJ)": {"highest_filled": -7.43, "lowest_empty": -3.22}}, "dipole_e_Å": -0.32}, {"state": "the path's start", "is": "a minimum", "energy_eV": 0.0, "lengths_Å": {"Zn49–S56": 2.45, "Zn49–S60": 2.46, "Br63–Zn50": 2.55}}, {"state": "the path's end", "is": "no minimum, but the point to which the atoms were dragged", "energy_eV": 0.98, "lengths_Å": {"Zn49–S56": 4.09, "Zn49–S60": 4.09, "Br63–Zn50": 4.39}}, {"state": "the surface after the step", "is": "a minimum", "stiff_vibrations_per_cm": [2644, 2645], "bonded_neighbours_Å": {"Zn50": "S55 2.24, S59 2.24, S44 2.28", "S56": "H64 1.35, Zn51 2.28, Zn39 2.36", "S60": "H62 1.35, Zn53 2.28, Zn37 2.36"}, "bader_charges_e": {"Zn50": 0.91, "S56": -0.4, "S60": -0.4}, "gap_eV": {"r²SCAN+rVV10": 3.6, "HSE06-D3(BJ)": 4.3}, "band_edges_from_the_vacuum_eV": {"r²SCAN+rVV10": {"highest_filled": -6.16, "lowest_empty": -2.55}, "HSE06-D3(BJ)": {"highest_filled": -6.59, "lowest_empty": -2.3}}, "dipole_e_Å": 0.24}, {"state": "the leaving gas", "is": "a molecule of ZnBr₂", "bonded_neighbours_Å": {"Zn49": "Br63 2.19, Br61 2.19", "Br63": "Zn49 2.19"}, "bader_charges_e": {"Zn49": 0.95, "Br63": -0.47}, "homo_lumo_gap_eV": {"r²SCAN+rVV10": 5.29, "HSE06-D3(BJ)": 6.04}}]}, "structures": {"about": "Positions in Å of the reacting groups and the atoms that hold them, with the vacuum along +z. The minima and saddles are r²SCAN+rVV10's. The slab is periodic in its plane, so two bonded atoms may be printed a cell apart.", "the path's start": "Zn37 1.93 7.99 11.69; Zn39 5.66 7.99 11.69; S44 3.80 6.68 11.81; Zn49 3.80 9.30 15.15; Zn50 3.80 5.27 13.69; Zn51 7.74 10.50 13.27; Zn53 -0.14 10.50 13.27; S55 5.66 3.96 13.88; S56 5.78 9.31 13.71; S59 1.93 3.96 13.88; S60 1.81 9.31 13.71; Br61 3.79 10.99 16.64; H62 1.21 8.34 14.42; Br63 3.80 6.92 15.64; H64 6.38 8.34 14.42", "the surface after the step": "Zn37 1.92 8.08 11.81; Zn39 5.68 8.08 11.81; S44 3.80 6.72 11.83; Zn50 3.80 4.98 13.29; Zn51 7.67 10.40 13.26; Zn53 -0.08 10.40 13.26; S55 5.69 3.93 13.85; S56 5.70 9.39 13.78; S59 1.90 3.93 13.85; S60 1.90 9.38 13.78; H62 1.30 8.42 14.50; H64 6.30 8.42 14.50"}, "run_times": ["search for the lowest product with the learned potential PET-MAD and D3(BJ), 3 runs (62 to 64 atoms): 87 to 165 s each on 16 vCPUs (AMD EPYC).", "r²SCAN+rVV10 relaxation, with the learned potential PET-MAD choosing the steps, 11 runs (60 to 64 atoms): 34 to 181 s each on 16 vCPUs (AMD EPYC, Intel Xeon, Intel Xeon 6975P-C).", "r²SCAN+rVV10 single point, with a search for lower electronic states, 14 runs (60 to 64 atoms): 85 to 201 s each on 16 vCPUs (AMD EPYC, Intel Xeon).", "r²SCAN+rVV10 relaxation of a molecule in the DFT code, with the learned potential PET-MAD choosing the steps, 2 runs (2 to 3 atoms): 11 to 23 s each on 8 vCPUs (AMD EPYC, Intel Xeon).", "r²SCAN+rVV10 single point of a molecule in the DFT code, with a search for lower electronic states, 2 runs (2 to 3 atoms): 13 to 44 s each on 8 vCPUs (AMD EPYC, AMD EPYC 9755).", "relaxations with the learned potential PET-MAD and D3(BJ) (64 atoms): 81 s on 8 vCPUs (AMD EPYC).", "search for the step's paths with the learned potential PET-MAD and D3(BJ) (64 atoms): 512 s on 16 vCPUs (AMD EPYC).", "starts for a second search with the learned potential PET-MAD and D3(BJ) (64 atoms): 97 s on 8 vCPUs (AMD EPYC).", "searches for saddles and their ends with a learned potential, and not DFT (64 atoms): 11 s on one shared H100.", "r²SCAN+rVV10 search for saddles and their ends in the DFT code, with the learned potential PET-MAD choosing the steps (64 atoms): 1,654 s on 16 vCPUs (Intel Xeon).", "first guesses at the step's saddles with the learned potential PET-MAD and D3(BJ) (64 atoms): 102 s on 16 vCPUs (AMD EPYC).", "relaxations with a learned potential, and not DFT (61 atoms): 2 s on one shared H100.", "checks of the proposed structures with the learned potential PET-MAD and D3(BJ) (64 atoms): 14 s on 8 vCPUs (Intel Xeon).", "rev-vdW-DF2 single point of a molecule in the DFT code, with a search for lower electronic states (3 atoms): 15 s on 8 vCPUs (AMD EPYC).", "RPBE single point of a molecule in the DFT code, with a search for lower electronic states (3 atoms): 9 s on 8 vCPUs (AMD EPYC).", "HSE06-D3(BJ) single point of a molecule in the DFT code, with a search for lower electronic states (3 atoms): 25 s on 8 vCPUs (AMD EPYC 9755).", "ωB97M-V single point of a molecule in the DFT code, with a search for lower electronic states (3 atoms): 49 s on 8 vCPUs (AMD EPYC 9755).", "rev-vdW-DF2 single point, with a search for lower electronic states, 2 runs (61 to 64 atoms): 64 to 77 s each on 16 vCPUs (AMD EPYC, Intel Xeon).", "RPBE single point, with a search for lower electronic states, 2 runs (61 to 64 atoms): 55 to 60 s each on 16 vCPUs (AMD EPYC, Intel Xeon).", "HSE06-D3(BJ) single point, with a search for lower electronic states, 2 runs (61 to 64 atoms): 16 to 20 s each on one H100.", "ωB97M-V single point, with a search for lower electronic states, 2 runs (61 to 64 atoms): 42 s each on one H100.", "r²SCAN+rVV10 force constants by finite differences in the DFT code, 2 runs (61 to 64 atoms): 825 to 1,751 s each on 16 vCPUs (AMD EPYC, Intel Xeon).", "r²SCAN+rVV10 force constants by finite differences in the DFT code (3 atoms): 66 s on 8 vCPUs (AMD EPYC 9755)."]}